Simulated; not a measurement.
{"property": "how strain changes a hop's barrier", "host": "orthorhombic Si2N2O", "formula": "Si2N2O", "defect": "an interstitial K", "symbol": "K_i", "method": "Plane-wave PAW DFT, in a supercell of 160 sites with one k-point away from Γ, Gaussian smearing of 0.01 eV and no symmetry, at 0 K and without vibrations, dispersion or spin–orbit coupling. The starts are the lowest form and the highest saddle of the lowest path for long-range travel that a search with elastic bands had found in r²SCAN, without strain and with an older build. r²SCAN relaxed the atoms to 0.005 eV/Å without strain, and to 0.01 at each strain of the series. The saddle, to twice those forces, came from a minimum-mode search that tested its curvature and order once but not its ends, and was mostly followed by relaxations across that mode and our own Newton steps along it. HSE06 and PBEsol each moved the atoms again, without strain. Each method has its own lattice and elastic constants, and its cutoff's middle is 570 eV in r²SCAN, 510 eV in HSE06 and 510 eV in PBEsol. Each relaxed cell was searched for lower electronic states. A strained one starts from the unstrained structure and magnetic order, so another form may come lower under strain. Dipoles come from the stress less the perfect supercell's, averaged over the defect's own symmetry. Charged formation energies have Kumagai and Oba's correction, with r²SCAN's static permittivity and its slope in the strain. Their dipoles take the band edge's own slope, in place of the program's estimated offset. A barrier is a plain difference of energies.", "known_error": "This kind missed its check against measurements. The main methods missed five measured migration volumes, all small, by 93% of their mean size on average. Only one was in a host with a gap, germanium, where r²SCAN has the right sign but over twice the size. No saddle's anisotropy was checked. A migration volume can depend on the supercell's size, mostly in oxides and Ge. In r²SCAN a larger supercell changed 13 of 77 migration volumes by over 10% and 0.5 Å³, with a median of 19% among those. Ten of them were among the 32 in oxides, and two among the five in Ge.", "definitions": "Strain and stress are positive in tension. The conventional cell's a lies along x and its b in the plane of x and y, and tensors are listed as xx, yy, zz, yz, xz and xy. The elastic dipole is minus the formation energy's slope in the strain, with the atoms' chemical potentials fixed. The relaxation volume is that energy's slope in the pressure, where 1 Å³ is 6.24 meV/GPa. It's the crystal's change of volume at a fixed number of sites. An atom's listed neighbours are only its nearest, and may leave out bonds that are over about a tenth longer. A charged defect's values depend on where its electrons go, and have the Fermi level tied to the valence band's top unless they name the conduction band. Where a strain splits either edge, dipoles and slopes take its mean. The barrier is the saddle's energy over the lowest form's, which needn't lie beside it, and leaves out the defect's formation. The migration dipole is the saddle's less the mean over the lowest form's orientations, and a positive migration volume means that pressure raises the barrier. Under biaxial strain the crystal is a film on the named plane with a free face, and under uniaxial stress a bar along the named direction with free sides, both by linear elasticity.", "notes": ["This charge needn't be the stable one at a given Fermi level.", "Without strain, one such path runs only along one line, or any equivalent one, and the search found none as low that spreads further."], "host_crystal": {"space_group": "Cmc2_1", "a_b_c_Å": {"r²SCAN": [8.885, 5.501, 4.856], "HSE06": [8.887, 5.506, 4.857], "PBEsol": [8.92, 5.517, 4.864]}, "volume_per_atom_Å3": {"r²SCAN": 11.87, "HSE06": 11.88, "PBEsol": 11.97}, "bulk_modulus_GPa": {"r²SCAN": 134, "HSE06": 143, "PBEsol": 123}, "elastic_constants_in_r²SCAN_GPa": {"C11": 322, "C12": 78, "C13": 51, "C22": 245, "C23": 31, "C33": 338, "C44": 144, "C55": 64, "C66": 79}, "band_gap_eV": {"r²SCAN": 5.63, "HSE06": 6.59, "PBEsol": 4.95}, "gap_under_pressure_meV_per_GPa": {"r²SCAN": 66.4, "HSE06": 57.8, "PBEsol": 64.8}}, "lowest_form": {"charge": 1, "net_spin_μB": 0, "structure_in_r²SCAN": {"point_group_within_0.1_Å": "m", "in_words": "One K lies between the sites, with 2 O at 2.41 to 2.50 Å, 2 N at 2.62 Å, 1 O at 2.71 Å, 4 N at 2.86 to 2.98 Å and 10 Si at 2.94 to 3.38 Å.", "nearest_atoms_Å": ["K 0.00 0.00 0.00", "O 0.00 2.40 -0.25", "O 0.00 -1.03 2.27", "N 2.02 -1.48 -0.75", "N -2.03 -1.48 -0.75", "O 0.00 -0.99 -2.53", "N 2.45 1.28 -0.73", "N -2.45 1.28 -0.73", "Si -2.94 -0.22 0.02", "Si 2.94 -0.23 0.02", "N -2.46 -0.08 1.68", "N 2.46 -0.08 1.68", "Si -1.61 2.61 0.01", "Si 1.61 2.61 0.01", "Si 1.60 -1.34 -2.42", "Si -1.60 -1.34 -2.42", "Si -1.59 -1.34 2.48", "Si 1.59 -1.35 2.48", "Si -1.60 -2.98 0.02", "Si 1.60 -2.98 0.02"]}, "Bader_charges_and_volumes_in_r²SCAN": "K +0.79 e and 14.9 Å³; the perfect host's N -2.41 e and 17.5 Å³; the perfect host's O -1.70 e and 17.9 Å³; the perfect host's Si +3.26 e and 3.0 Å³", "elastic_dipole_eV": {"r²SCAN": [6.5, 12.1, 5.6, -1.0, 0.0, 0.0], "HSE06": [6.0, 11.6, 5.3, -0.8, 0.0, 0.0], "PBEsol": [5.3, 10.6, 4.8, -0.8, 0.0, 0.0]}, "relaxation_volume_Å3": {"r²SCAN": 10.3, "HSE06": 9.0, "PBEsol": 9.5}, "relaxation_volume_with_the_Fermi_level_at_the_conduction_band_Å3": {"r²SCAN": 20.9, "HSE06": 18.3, "PBEsol": 19.9}}, "saddle": {"charge": 1, "net_spin_μB": 0, "structure_in_r²SCAN": {"point_group_within_0.1_Å": "m", "in_words": "One K lies between the sites, with 2 O at 2.30 to 2.37 Å, 4 N at 2.62 to 2.77 Å, 2 Si at 2.80 to 2.81 Å, 2 Si at 2.98 Å and 4 Si at 3.21 to 3.25 Å. The host's other largest moves are O by 0.33 Å and O by 0.32 Å.", "nearest_atoms_Å": ["K 0.00 0.00 0.00", "O 0.00 2.00 1.15", "O 0.01 -1.77 -1.58", "N 2.44 0.82 0.49", "N -2.45 0.82 0.50", "N -1.91 -1.95 0.46", "N 1.92 -1.95 0.45", "Si -1.61 -1.92 -1.25", "Si 1.62 -1.92 -1.25", "Si -1.63 2.14 1.29", "Si 1.63 2.14 1.28", "Si -2.87 -0.71 1.24", "Si 2.88 -0.71 1.23", "Si 2.87 0.95 -1.19", "Si -2.86 0.94 -1.18"]}, "Bader_charges_and_volumes_in_r²SCAN": "K +0.79 e and 15.5 Å³", "elastic_dipole_eV": {"r²SCAN": [5.7, 15.8, 5.0, 6.4, 0.0, 0.0], "HSE06": [5.4, 15.5, 5.0, 6.3, 0.0, 0.0], "PBEsol": [4.6, 14.0, 4.4, 5.9, 0.0, 0.0]}, "relaxation_volume_Å3": {"r²SCAN": 11.7, "HSE06": 10.5, "PBEsol": 10.9}, "relaxation_volume_with_the_Fermi_level_at_the_conduction_band_Å3": {"r²SCAN": 22.3, "HSE06": 19.8, "PBEsol": 21.3}}, "hop": {"largest_moves_between_its_ends": "K by (0.0, -1.2, 2.4) Å", "barrier_eV": {"r²SCAN": 0.9, "HSE06": 0.88, "PBEsol": 0.82}, "migration_dipole_eV": {"r²SCAN": [-0.7, 3.7, -0.6, 6.4, 0.0, 0.0], "HSE06": [-0.6, 3.8, -0.3, 6.3, 0.0, 0.0], "PBEsol": [-0.7, 3.4, -0.4, 5.9, 0.0, 0.0]}, "migration_volume_Å3": {"r²SCAN": 1.4, "HSE06": 1.5, "PBEsol": 1.4}, "slopes_of_the_barrier": {"meV_per_%_of_biaxial_strain": {"(0 0 1)": {"r²SCAN": -31, "HSE06": -33, "PBEsol": -28}}, "meV_per_%_of_strain_under_uniaxial_stress": {"[1 0 0]": {"r²SCAN": 18, "HSE06": 18, "PBEsol": 17}}}, "classical_rates_with_an_assumed_prefactor_of_1e13_per_s": {"at_400_°C": {"log10_of_hops_per_s": {"r²SCAN": 6.3, "HSE06": 6.4, "PBEsol": 6.8}, "factor_at_1_GPa_of_pressure": {"r²SCAN": 0.86, "HSE06": 0.85, "PBEsol": 0.86}, "range_of_the_methods_in_decades": 0.6}}}, "agreement_of_the_methods": "Each of the defect's volumes and slopes has 3 methods. Of the 7 that aren't close to zero, they agree on every sign, and their range is a median 11% of the largest size.", "series_in_r²SCAN": {"hydrostatic_pressure": {"volume_change_%": [-1.5, 0.0, 1.5], "pressure_GPa": [1.95, 0.0, -2.08], "lowest_form": {"mean_distance_from_K_to_its_2_nearest_O_Å": [2.431, 2.454, 2.477]}, "saddle": {"mean_distance_from_K_to_its_2_nearest_O_Å": [2.323, 2.336, 2.349]}, "barrier_eV": [0.916, 0.9, 0.881]}, "biaxial_strain_on_(0 0 1)": {"strain_%": [-2.0, -1.0, 0.0, 1.0, 2.0], "stress_GPa": [-6.44, -3.37, 0.0, 3.68, 7.53], "volume_change_per_unit_strain": 1.76, "lowest_form": {"mean_distance_from_K_to_its_2_nearest_O_Å": [2.399, 2.428, 2.454, 2.478, 2.502]}, "saddle": {"mean_distance_from_K_to_its_2_nearest_O_Å": [2.302, 2.32, 2.336, 2.35, 2.366]}, "barrier_eV": [0.967, 0.931, 0.9, 0.869, 0.837]}, "uniaxial_stress_along_[1 0 0]": {"strain_%": [-1.0, 0.0, 1.0], "stress_GPa": [-2.91, 0.0, 2.94], "volume_change_per_unit_strain": 0.57, "lowest_form": {"mean_distance_from_K_to_its_2_nearest_O_Å": [2.449, 2.454, 2.458]}, "saddle": {"mean_distance_from_K_to_its_2_nearest_O_Å": [2.336, 2.336, 2.336]}, "barrier_eV": [0.882, 0.9, 0.918]}}, "run_times": ["r²SCAN relaxation and search for lower states of the perfect supercell, in the DFT code (160 atoms): 101 s on 8 vCPUs (AMD EPYC).", "r²SCAN relaxation and search for lower states, in the DFT code (161 atoms): 146 s on 8 vCPUs (AMD EPYC 9755).", "r²SCAN relaxations and searches for lower states under strain of the perfect supercell, in the DFT code, 3 runs (160 atoms): 156 to 574 s each on 8 vCPUs (AMD EPYC).", "r²SCAN relaxations and searches for lower states under strain, in the DFT code (161 atoms): 958 s on 8 vCPUs (AMD EPYC 9755).", "r²SCAN saddle search and search for lower states, in the DFT code (161 atoms): 544 s on 8 vCPUs (AMD EPYC 9755).", "r²SCAN saddle searches and searches for lower states under strain, in the DFT code (161 atoms): 1,349 s on 8 vCPUs (AMD EPYC 9755).", "HSE06 relaxation and search for lower states of the perfect supercell, in the DFT code (160 atoms): 24 s on one H200.", "HSE06 relaxation and search for lower states, in the DFT code (161 atoms): 25 s on one H100.", "HSE06 saddle search and search for lower states, in the DFT code (161 atoms): 27 s on one H100.", "PBEsol relaxation and search for lower states of the perfect supercell, in the DFT code (160 atoms): 53 s on 8 vCPUs (AMD EPYC).", "PBEsol relaxation and search for lower states, in the DFT code (161 atoms): 79 s on 8 vCPUs (AMD EPYC 9755).", "PBEsol saddle search and search for lower states, in the DFT code (161 atoms): 120 s on 8 vCPUs (AMD EPYC 9755)."]}